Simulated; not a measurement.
{"formula": "C6H14S2Te", "space_group": "P-1", "property": "electric field gradients and quadrupole couplings", "method": {"name": "r²SCAN+rVV10", "program": "dft", "known_error": "In our tests on 74 crystals, 83 quadrupole couplings of various elements lay typically 10% from the measured ones, and within 25% four times in five, though small ones can be far off."}, "notes": ["The gradients are for atoms at rest. Vzz is the tensor's principal value of largest size. A coupling is the size of eQVzz/h, for the isotope's tabulated quadrupole moment Q (Stone, IAEA, INDC(NDS)-0833, 2021). A site's number counts its element's sites in the structure's order.", "Spin–orbit coupling is left out, which can move the gradients at and beside Te. In our tests it moved some heavy elements' by next to nothing, and Bi's in Bi₂Se₃ by over half.", "Our tests had no ²H. Where water or a CH₃, NH₃ or NH₄ group turns, a measured coupling is an average, and can be far smaller.", "The remaining notes are on the crystal's structure and ground state.", "In a crystal of molecules, the gap in r²SCAN+rVV10 was typically 35 to 45% narrower than by G₀W₀ in our tests."], "values": {"sites": {"C1": {"Vzz_1e21_V_per_m2": 0.76, "asymmetry": 0.16}, "C2": {"Vzz_1e21_V_per_m2": 0.8, "asymmetry": 0.35}, "C3": {"Vzz_1e21_V_per_m2": 0.9, "asymmetry": 0.38}, "C4": {"Vzz_1e21_V_per_m2": 2.85, "asymmetry": 0.22}, "C5": {"Vzz_1e21_V_per_m2": 2.75, "asymmetry": 0.19}, "C6": {"Vzz_1e21_V_per_m2": 0.9, "asymmetry": 0.37}, "H1": {"Vzz_1e21_V_per_m2": 2.75, "asymmetry": 0.03, "isotope": "2H", "quadrupole_coupling_size_MHz": 0.19, "highest_NQR_line_MHz": 0.144}, "H2": {"Vzz_1e21_V_per_m2": 2.77, "asymmetry": 0.03, "isotope": "2H", "quadrupole_coupling_size_MHz": 0.191, "highest_NQR_line_MHz": 0.145}, "H3": {"Vzz_1e21_V_per_m2": 2.77, "asymmetry": 0.03, "isotope": "2H", "quadrupole_coupling_size_MHz": 0.191, "highest_NQR_line_MHz": 0.145}, "H4": {"Vzz_1e21_V_per_m2": 2.79, "asymmetry": 0.03, "isotope": "2H", "quadrupole_coupling_size_MHz": 0.193, "highest_NQR_line_MHz": 0.146}, "H5": {"Vzz_1e21_V_per_m2": 2.78, "asymmetry": 0.03, "isotope": "2H", "quadrupole_coupling_size_MHz": 0.192, "highest_NQR_line_MHz": 0.145}, "H6": {"Vzz_1e21_V_per_m2": 2.79, "asymmetry": 0.03, "isotope": "2H", "quadrupole_coupling_size_MHz": 0.193, "highest_NQR_line_MHz": 0.146}, "H7": {"Vzz_1e21_V_per_m2": 2.8, "asymmetry": 0.03, "isotope": "2H", "quadrupole_coupling_size_MHz": 0.194, "highest_NQR_line_MHz": 0.147}, "H8": {"Vzz_1e21_V_per_m2": 2.7, "asymmetry": 0.01, "isotope": "2H", "quadrupole_coupling_size_MHz": 0.187, "highest_NQR_line_MHz": 0.141}, "H9": {"Vzz_1e21_V_per_m2": 2.73, "asymmetry": 0.01, "isotope": "2H", "quadrupole_coupling_size_MHz": 0.189, "highest_NQR_line_MHz": 0.142}, "H10": {"Vzz_1e21_V_per_m2": 2.75, "asymmetry": 0.04, "isotope": "2H", "quadrupole_coupling_size_MHz": 0.19, "highest_NQR_line_MHz": 0.144}, "H11": {"Vzz_1e21_V_per_m2": 2.77, "asymmetry": 0.03, "isotope": "2H", "quadrupole_coupling_size_MHz": 0.191, "highest_NQR_line_MHz": 0.145}, "H12": {"Vzz_1e21_V_per_m2": 2.74, "asymmetry": 0.03, "isotope": "2H", "quadrupole_coupling_size_MHz": 0.189, "highest_NQR_line_MHz": 0.143}, "H13": {"Vzz_1e21_V_per_m2": 2.76, "asymmetry": 0.03, "isotope": "2H", "quadrupole_coupling_size_MHz": 0.191, "highest_NQR_line_MHz": 0.144}, "H14": {"Vzz_1e21_V_per_m2": 2.71, "asymmetry": 0.04, "isotope": "2H", "quadrupole_coupling_size_MHz": 0.187, "highest_NQR_line_MHz": 0.142}, "Te": {"Vzz_1e21_V_per_m2": -108, "asymmetry": 0.27}, "S1": {"Vzz_1e21_V_per_m2": -20.4, "asymmetry": 0.67, "Vzz_axis": "at 88° to its shortest bond (to C)", "isotope": "33S", "quadrupole_coupling_size_MHz": 34.3, "highest_NQR_line_MHz": 18.4}, "S2": {"Vzz_1e21_V_per_m2": -19.6, "asymmetry": 0.72, "Vzz_axis": "at 89° to its shortest bond (to C)", "isotope": "33S", "quadrupole_coupling_size_MHz": 32.9, "highest_NQR_line_MHz": 17.8}}}, "structure": {"cell": {"a": 8.387, "b": 8.541, "c": 8.639, "alpha": 85.19, "beta": 65.39, "gamma": 60.73}, "sites": [["C", "2i", 0.0663, 0.2156, 0.0233], ["C", "2i", 0.1516, 0.7537, 0.4972], ["C", "2i", 0.1976, 0.0477, 0.732], ["C", "2i", 0.2087, 0.1762, 0.8339], ["C", "2i", 0.2467, 0.5821, 0.3764], ["C", "2i", 0.2547, 0.4229, 0.4729], ["H", "2i", -0.0081, 0.7976, 0.5796], ["H", "2i", 0.0891, 0.7212, 0.9625], ["H", "2i", 0.0414, 0.1042, 0.75], ["H", "2i", 0.0742, 0.3088, 0.0953], ["H", "2i", 0.1001, 0.091, 0.0805], ["H", "2i", 0.1025, 0.4622, 0.5724], ["H", "2i", 0.1592, 0.8638, 0.4268], ["H", "2i", 0.1654, 0.6043, 0.2978], ["H", "2i", 0.1747, 0.3032, 0.7806], ["H", "2i", 0.2429, 0.9164, 0.7783], ["H", "2i", 0.2287, 0.729, 0.5796], ["H", "2i", 0.2948, 0.0246, 0.5943], ["H", "2i", 0.3082, 0.3027, 0.3881], ["H", "2i", 0.3539, 0.3875, 0.5367], ["Te", "2i", 0.4991, 0.7405, 0.0399], ["S", "2i", 0.4791, 0.0671, 0.7889], ["S", "2i", 0.4883, 0.4915, 0.7768]], "relaxed_in": "r²SCAN+rVV10", "starting_structure": "a measured one from the Crystallography Open Database"}, "ground_state": {"method": "r²SCAN+rVV10", "program": "dft", "energy_above_hull_meV_per_atom": 37, "magnetic_order": "none"}, "notes_on_the_results": {"notes": ["By Löwdin's projections, S1's p orbital along the axis of Vzz holds 1.84 electrons, and the two across it 1.25 each on average; S2's p orbital along the axis of Vzz holds 1.82 electrons, and the two across it 1.25 each on average. These counts move charge from anions to cations, so they compare only between sites with like neighbours, and to about 0.03 electron. In our tests such counts followed large changes of a gradient, but not always those of about 10%.", "The remaining notes are on the crystal's structure and ground state.", "Its volume ends 6% smaller than in the measured structure from which it began. The calculation leaves out thermal and zero-point expansion."]}, "run_times": {"this_property": ["r²SCAN+rVV10 single point with electric field gradients (46 atoms, 80 k-points): 17 s on 16 vCPUs (AMD EPYC).", "r²SCAN+rVV10 single point (46 atoms, 80 k-points): 30 s on 16 vCPUs (AMD EPYC).", "Together these used 13 vCPU-minutes."]}}